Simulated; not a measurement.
{"formula": "Y10Mn13C18", "space_group": "I-43m", "property": "orbital make-up of the electronic states", "method": {"name": "r²SCAN, with Löwdin's projections of the states", "program": "our DFT code", "known_error": "In our tests on 61 crystals, our DFT code and VASP agreed within 0.05 eV on a centre and 1 point on a share nine times in ten, but another choice of orbitals often changes a share by 10 to 60% of itself, and typically moves a centre by 0.1 eV, or by 0.3 for an early metal's d and 0.7 for a metal's p."}, "notes": ["Our DFT code projects the states on free atoms' orbitals, made orthogonal by Löwdin's method, and our own script averages over energy, so counts and shares are approximate.", "A shell's centre is the mean energy of the middle 80% of its filled states, over all its element's atoms, and its marks are the means around their 10% and 90% points. Its count includes its share of the bonds, so a formally empty shell has one too.", "Energies are from the Fermi level, and states are counted down to −12 eV, or −17 for Y 4d and C 2p. A shell may have gaps between its marks, so its centre is a mean and needn't be a level. Weight in a distant band can pull a mark far out, and the centre too.", "Densities of states are of both spins, and are converged to about 5%, except beside narrow peaks and in dips. Those at the Fermi level are averaged over about 0.1 eV, so beside a steep edge they take in its tail.", "The rest of the states lies in shells that aren't named, such as most elements' outer s, or in no orbital, as between the atoms. Most metals' empty p shells aren't projected on, so their neighbours' counts and shares take in part of that weight.", "The d shell of Y is wide enough to take in part of the neighbours' states, so its weight in the filled states and at the Fermi level can be too high.", "The remaining notes are on the crystal's structure and ground state.", "A non-collinear magnetic order, of which none was calculated, may be lower.", "r²SCAN can give a metal moments that are too large, or that the real one lacks, and can choose the wrong order."], "caution": "The crystal's structure or ground state is in some doubt; see the notes after the results.", "structure": {"cell": {"a": 10.17}, "sites": [["Y", "8c", 0.2053, 0.2053, 0.2053], ["Y", "12d", 0.25, 0.5, 0], ["Mn", "2a", 0, 0, 0], ["Mn", "24g", 0.0782, 0.0782, 0.7377], ["C", "12e", 0.4317, 0, 0], ["C", "24g", 0.2428, 0.2428, 0.4613]], "relaxed_in": "r²SCAN", "starting_structure": "a calculated one from the Materials Project"}, "values": {"filled_shells": {"Y 4d": {"electrons_per_atom": 2.0, "centre_eV": null, "lower_mark_eV": null, "upper_mark_eV": -0.8}, "Mn 3d": {"electrons_per_atom": 5.7, "centre_eV": -2.88, "lower_mark_eV": -5.2, "upper_mark_eV": -0.9}, "C 2p": {"electrons_per_atom": 3.3, "centre_eV": -3.87, "lower_mark_eV": -6.6, "upper_mark_eV": -1.5}}, "states_at_the_fermi_level_per_eV_per_atom": 0.098, "mean_states_per_eV_per_atom_in_ranges_from_the_fermi_level": {"−1.5 to 0 eV": 0.43, "−0.3 to 0 eV": 0.25, "0 to 0.3 eV": 0.27, "0 to 1.5 eV": 0.52}, "shares_at_the_fermi_level_percent": {"Mn 3d": 57, "C 2p": 19, "Y 4d": 18, "the rest": 6}, "states_at_the_fermi_level_per_eV_per_atom_of_its_element": {"Y 4d": 0.07, "Mn 3d": 0.18, "C 2p": 0.043}}, "ground_state": {"method": "r²SCAN", "program": "our DFT code", "energy_above_hull_meV_per_atom": 0, "magnetic_order": "ferrimagnetic", "kind_of_order_is_decided_in_this_method": false}, "notes_on_the_results": {"notes": ["Part of Y 4d lies far down, among the s bands, which pull its lower mark down to −10.4 eV, and can pull its centre too, which comes out at −3.68 eV, so neither is given as a value.", "Within 1.5 eV of the Fermi level the density of states, per eV and atom and averaged over about 0.1 eV, is highest (0.68) at +1.00 eV. Within 1.5 eV of the Fermi level it is lowest (0.098) at the Fermi level.", "The remaining notes are on the crystal's structure and ground state.", "The magnetic order is undecided, since most of the net moment is that of Mn spins, alone or in chains or layers, on which the other spins' couplings largely cancel, and no order was obtained that differs only in that these alternate.", "In its magnetic order, a distortion shifts atoms by up to 0.06 Å, which is averaged out in the structure that is given."]}, "run_times": {"this_property": ["Our DFT code, r²SCAN single point with density of states (41 atoms, 5×5×5 k-mesh, 9×9×9 k-mesh for the density of states, spin-polarised): 21 min on 16 vCPUs (AMD EPYC)."]}}